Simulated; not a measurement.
{"formula": "HgRh2Se4", "space_group": "Fd-3m", "property": "point defect", "of": {"defect": "Rh on Hg's site"}, "method": {"name": "HSE06 supercell at one k-point, with the atoms held where r²SCAN left them after a search in PBEsol, and corrected for its size", "program": "VASP 6.6.1, with our DFT code for the band gap and the permittivities, our DFT code for the step to the valence-band top, and pydefect 0.10.1 for the correction", "known_error": "This sort of defect wasn't checked systematically, but donors' levels deeper than 0.1 eV were 0.3 eV from measured ones on average, and anion vacancies' 0.5 eV. Any check of this hybrid's levels against measurement, here or in the notes, used r²SCAN's step from the supercell's highest filled level to the valence-band top. None was repeated with the hybrid's own step, which is used here. That step is calculated in our DFT code, and is taken to be the same in VASP."}, "notes": ["Charges from +3 to −3 were calculated, in a supercell of 56 atoms whose images lie 10.7 Å apart. There, at one mean-value k-point, away from Γ, VASP relaxed 25 defect structures with PBEsol, and then, with r²SCAN, the best at each charge that the defect held. A relaxation stops, often at its first step in the second functional, once it is predicted to gain under 4 meV more in the first or 8 meV in the second, and that gain is counted. One that runs out of steps may have up to 50 meV left. The size correction (after Kumagai and Oba) uses a static permittivity of 19.0, from our DFT code's perturbation theory with r²SCAN. That functional gives this crystal a direct gap of only 0.50 eV, so the permittivity is a rough one, from a coarse k-mesh that avoids the points of high symmetry.", "Each charge's spin was chosen at a k-point that splits degenerate levels, and in PBEsol unless another came close there, so a higher one may be the true one. Only the nearest neighbours are listed, so longer bonds may be left out."], "caution": "Some of these results are doubtful; see the notes after them.", "structure": {"origin_choice": 2, "cell": {"a": 10.717}, "sites": [["Hg", "8a", 0.125, 0.125, 0.125], ["Rh", "16d", 0.5, 0.5, 0.5], ["Se", "32e", 0.268, 0.268, 0.268]], "relaxed_in": "r²SCAN", "starting_structure": "a calculated one, made by putting other elements into a structure from the Materials Project or the Crystallography Open Database and relaxing it with the learned potential PET-OMat"}, "values": {"host_band_gap_eV": 0.95, "stable_charges": null, "transition_levels": [{"charges": "+2/0", "above_valence_band_eV": null, "below_conduction_band_eV": null}, {"charges": "0/-1", "above_valence_band_eV": 0.84, "below_conduction_band_eV": 0.11}]}, "ground_state": {"method": "r²SCAN", "program": "our DFT code", "energy_above_hull_meV_per_atom": 2, "magnetic_order": "none"}, "notes_on_the_results": {"notes": ["VASP then ran HSE06 on seven of the defect's structures and on the perfect cell, with the atoms held. Those are the states that were stable in r²SCAN or might become so, with any other spin that lay lowest in PBEsol but that neither of the two could hold, and the hybrid hasn't tested any other charge. The valence-band top is the perfect cell's highest level, moved by HSE06's own step from its k-point to the true top, and the gap of 1.0 eV is HSE06's by our DFT code. These values leave out spin–orbit coupling, which narrows the ground state's gap by 0.09 eV. The step from the perfect cell's highest filled level to the valence-band top is 0.05 eV, by two HSE06 runs in our DFT code on r²SCAN's structures: the perfect supercell at its one k-point, and the crystal's own cell on a k-mesh. Having only one k-point shifts that level, usually downwards through the exact exchange, and counting the step from it cancels that error.", "At a charge of +1 it was run only without spin, between two states that have spin. So a lower state there may have been missed, and the level that skips it isn't settled.", "As the Fermi level rises through the gap, the defect's charge seems to go from +2 to 0, then −1. (+2/0) isn't settled, and came out 0.08 eV above the valence-band top and 0.87 eV below the conduction-band bottom. It takes more than one electron at once, but there the charge +1 lies 0.01 eV higher, so near that a negative U isn't shown. (0/−1) lies 0.84 eV above the valence-band top and 0.11 eV below the conduction-band bottom.", "Counting from the valence-band top, the study from r²SCAN's energies, in the same gap, has (+2/+1) at 0.20 eV; (+1/0) at 0.47 eV; (0/−1) at 0.75 eV.", "At a charge of 0, with three unpaired electrons and 61% of the atoms' spin on one Rh, it has 4 Se at 2.47 to 2.50 Å, where Hg had 4 Se at 2.65 Å. At a charge of +2, with one unpaired electron and 59% of the atoms' spin on one Rh, it has 4 Se at 2.45 Å, where Hg had 4 Se at 2.65 Å. At a charge of −1, with two unpaired electrons and 67% of the atoms' spin on one Rh, it has 4 Se at 2.48 Å, where Hg had 4 Se at 2.65 Å.", "Where Rh has a partly filled d or f shell, its levels are less sure, since its structures and spins come from semilocal functionals, and a hybrid too can misplace such a shell. That near the valence-band top, and at so high a charge, (+2/0) may not lie in the gap at all, given the error of the correction for the cell's size. Not every starting structure settled in the search for a distortion that traps an electron at a charge of +1, so a lower state at a charge of 0 may have been missed.", "In r²SCAN another spin lay about as low at a charge of +1, 0 and −1. The hybrid may not have been run with that spin, so such a charge may be more stable than it seems here.", "The level (0/−1) lies so near the conduction-band bottom that the charge −1 may not be stable.", "The remaining notes are on the crystal's structure and ground state.", "In r²SCAN, a gap as narrow as this crystal's is often half the real one, or less."]}, "run_times": {"this_property": ["Our DFT code, r²SCAN single point (14 atoms, 3×3×3 k-mesh): 9 s on 4 vCPUs (Intel Xeon).", "Our DFT code, HSE06 single point with band energies (14 atoms, 4×4×4 k-mesh, bands at 2 k-points): 2.0 min on 16 vCPUs (Intel Xeon).", "Our DFT code, HSE06 single point (14 atoms, 4×4×4 k-mesh): 22 s on 16 vCPUs (AMD EPYC).", "Our DFT code, r²SCAN single point with band energies (14 atoms, 4×4×4 k-mesh, bands at 4 k-points): 17 s on 4 vCPUs (Intel Xeon).", "Our DFT code, r²SCAN DFPT permittivity and Born charges with their ground state (14 atoms, 3×3×3 k-mesh): 8.6 min on 4 vCPUs (Intel Xeon).", "Our DFT code, r²SCAN DFPT Γ-point phonons with their ground state (14 atoms, 3×3×3 k-mesh): 14 min on 16 vCPUs (Intel Xeon).", "pydefect, finite-size charge corrections, 37 runs: 2 to 3 s each on 4 vCPUs, summing to 79 s.", "Our DFT code, HSE06 single point of the perfect supercell for the step to the valence-band top (56 atoms, 1 k-point): 50 s on 16 vCPUs (Intel Xeon).", "Our DFT code, HSE06 single point with band edges for the step to the valence-band top (14 atoms, 80 k-points): 1.8 min on 16 vCPUs (Intel Xeon).", "Its runs, timed or not, include those on the perfect crystal, and the semilocal search for the defect's structures."]}}